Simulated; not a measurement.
{"formula": "SrNbO3", "space_group": "Pm-3m", "property": "dilute substitutional solute", "of": {"solute": "Ir"}, "method": {"name": "r²SCAN supercell, relaxed in a fixed cell and corrected for its strain", "program": "dft", "known_error": "In pure non-magnetic metals, plain r²SCAN missed 22 measured heats of solution by 0.13 eV on average and up to 0.5, 32 changes of volume by 0.6 Å³ and up to 3.8, with transition metals' the worst, and 18 bindings with a vacancy by 0.07 eV and up to 0.2, and all three heats at saturation were 0.3 to 0.7 eV too high; no compound was checked."}, "notes": ["One atom of Ir took the place of one of O or Sr or Nb in a supercell of 60 atoms that repeats every 9.9 Å, and the atoms were relaxed in the fixed cell. Each of three unlike sites was calculated.", "The remaining notes are on the crystal's structure and ground state.", "A measured crystal that otherwise matches it is reported with a distortion to a lower symmetry, which the calculated one lacks."], "values": {"replaces": "O", "heat_of_solution_from_its_element_eV": 3.91, "chemical_potential_of_the_replaced_atom_for_that_heat_from_its_element_eV": -4.64, "heat_of_solution_at_saturation_eV": 5.48, "change_of_volume_Å3_per_solute_atom": 16.4, "strongest_binding_with_a_neighbouring_vacancy_that_is_not_rare_at_that_chemical_potential_eV": null}, "structure": {"cell": {"a": 4.038}, "sites": [["Sr", "1a", 0, 0, 0], ["Nb", "1b", 0.5, 0.5, 0.5], ["O", "3c", 0, 0.5, 0.5]], "relaxed_in": "r²SCAN", "starting_structure": "a calculated one from the Materials Project"}, "ground_state": {"method": "r²SCAN", "program": "dft", "energy_above_hull_meV_per_atom": 4, "magnetic_order": "none"}, "notes_on_the_results": {"notes": ["With a vacancy of Nb at 2.02 Å, a check fails. It seems to shift the Fermi level of so small a supercell, which can make its energy far too high. So any figure below for the binding energy is only as calculated, and doesn't count as a value.", "Its heat of solution on O is 3.91 eV, counted from fcc Ir (space group Fm-3m). That is for the growth of the host that favours the solute most, with a chemical potential, counted from the element at 0 K, of −4.64 eV for O, in equilibrium with solid Sr₄Nb₂O₉ from the Materials Project, solid Sr₇Nb₆O₂₁ from the Materials Project and solid SrNb₂O₄ from the Materials Project. The heat would be 4.17 eV on Sr and 4.98 eV on Nb, in the growth that favours each. At saturation the heat on O is 5.48 eV, with chemical potentials, counted from the elements at 0 K, of −1.57 eV for Ir and −4.64 eV for O, in equilibrium with solid Sr₄Nb₂O₉ from the Materials Project, solid Sr₇Nb₆O₂₁ from the Materials Project, solid SrNb₂O₄ from the Materials Project and solid Nb₃Ir from the Materials Project. The higher the heat at saturation, the less dissolves.", "With the Ir on O, relaxing moves the nearest atoms: 2 Nb by 0.22 Å outwards on average. The Ir ends 0.29 Å off the site, and as nearest neighbours has 2 Nb at 2.25 Å. By the cell's stress and the host's bulk modulus, each atom of Ir would swell the crystal by 16.4 Å³, or 124% of a mean atom's volume. For the fixed cell's strain, 0.13 eV has been taken off its energy there. For a large misfit, larger cells changed the heats by up to 0.2 eV in our three tests, and may change them by more. One Sr lies 6.4 Å away, about as far as the supercell reaches, yet its bond to one O, which is 5.7 Å from the defect, goes from 2.86 to 2.65 Å. So the distortion may be that of the defect and its copies together, and a lone one's may differ. The solute is set against the supercell relaxed without it, which lies 0.14 eV under the undistorted crystal. The Ir itself has next to no moment. The cell has a net moment of 0.77 μB. The host's largest moments, up to 0.18 μB, are on 2 Nb at 2.0 Å from the solute's site. The heat is that of this magnetic state, though a real metal may screen such moments, and the functional may overstate them.", "On Sr the Ir would change the volume by −4.8 Å³, ends 1.60 Å off the site, and has 2 O at 2.33 to 2.36 Å and 3 Nb at 2.43 to 2.69 Å. On Nb it would change the volume by −3.8 Å³, and has 6 O at 2.05 Å.", "Its binding energy with a vacancy of Nb at 2.02 Å is 1.99 eV, so they attract. There the Ir, which is on O, moves 0.52 Å towards the empty site, which is 26% of the way. With other neighbours it is 0.46 eV for O at 2.86 Å. Each is counted from the solute and the vacancy in cells of their own, with every cell corrected for its strain. A lone vacancy takes 1.15 eV on Nb and 1.80 eV on O, in the growth for which the heat of solution is given. A kind that takes over 0.3 eV more than the cheapest is rare, and its binding doesn't count. Each cell is also set against the host as that relaxes once the cell's defects are undone. Against the undistorted host, the binding of 1.99 eV would be 1.85 eV. The binding of 1.99 eV is counted from cells with net moments of 0.0 μB for the pair, 0.0 for the lone vacancy and 0.8 for the lone Ir, which the real crystal may lack. In the cell that gives the binding of 1.99 eV, one Sr lies 6.4 Å away, about as far as the supercell reaches, yet its bond to one O, which is 4.5 Å from the defect, goes from 2.80 to 2.67 Å. So the distortion may be that of the defect and its copies together, and a lone one's may differ.", "A vacancy of Nb at 2.02 Å gains 1.99 eV beside the Ir, and alone takes only 1.15 eV in the growth for which the heat of solution is given. So by these energies, which have failed a check, the Ir would make its own vacancy, and dissolve more cheaply than the heat of solution says, which is for the lone atom.", "No site between the atoms was calculated. Each cell was relaxed again after the Ir, or a lone vacancy's neighbour, had been pushed 0.3 Å off its place, so that no symmetry could hold it. That lowered the cell's energy by 0.18 eV for the lone Ir on O, 3.34 eV for the lone Ir on Sr, 0.03 eV for the lone vacancy of Nb and 0.12 eV for the lone vacancy of O, and the results above are for those forms. A lower form may still have been missed. Zero-point motion and the entropy of vibrations are left out."]}, "run_times": {"this_property": ["Choice of a supercell: 2 s on 16 vCPUs (AMD EPYC).", "r²SCAN single point (5 atoms, 2,304 k-points): 15 s on 4 vCPUs (AMD EPYC).", "r²SCAN single point, 5 runs: from 32 s (59 atoms, 3×3×3 k-mesh, spin-polarised) to 3.7 min (59 atoms, 192 k-points, spin-polarised) on 16 vCPUs (AMD EPYC), summing to 8.1 min.", "r²SCAN single point, 2 runs (5 atoms, 2,304 k-points): 23 to 24 s each on 4 vCPUs (AMD EPYC).", "r²SCAN single point, 27 runs: from 37 s (60 atoms, 3×3×3 k-mesh, spin-polarised) to 11 min (59 atoms, 192 k-points, spin-polarised) on 16 vCPUs (AMD EPYC), summing to 91 min.", "r²SCAN relaxation in a fixed cell, 25 runs (3×3×3 k-mesh): from 26 s (60 atoms, 5 steps) to 9.3 min (60 atoms, spin-polarised, 25 steps) on 16 vCPUs (AMD EPYC), summing to 48 min.", "r²SCAN relaxation in a fixed cell, 5 runs (3×3×3 k-mesh): from 23 s (60 atoms, 5 steps) to 72 s (59 atoms, spin-polarised, 6 steps) on 16 vCPUs (AMD EPYC), summing to 3.4 min.", "Together these used 40 vCPU-hours.", "Its runs, timed or not, include those on the perfect crystal, but not any shared ones behind its elements' energies and its competing phases."]}}